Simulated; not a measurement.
{"series": "Al0.75Sc0.25N with n P on anion sites, in a cell of 48 formula units, stress-free", "what_changes": "the number n", "about": "These values are gathered from the members' own records, and the series may have further members that aren't given here. A pair of members is compared in the methods that have both. The methods disagree on it if two put it in opposite orders, each by more than any stated margin, and it's otherwise too close to tell if one is within that margin. Signs are counted likewise. A percentage is null where the mean size is within the margin. Agreement between methods doesn't show that they're right.", "quantities": [{"quantity": "the rock salt phase's energy over the wurtzite phase's, in meV per formula unit", "methods_and_checks": ["DFT, from structures that the learned potential PET-MAD proposed. Each semilocal functional has its own relaxations, and any other method is a single point on those of r²SCAN+rVV10. Rock salt's cations are always quasi-random. The nearest checks against measurements follow, for r²SCAN+rVV10. The dopant's share past which rock salt is lower than wurtzite, against where it first appears in films: 33% off on 4 values (mark 25%). This missed our marks. It's 49% against 35 to 40% in AlScN, 37% against 58% in ZnMgO, and 19% against 30% in AlCrN."], "members": [{"member": "n = 0 (Al36Sc12N48)", "r²SCAN+rVV10": 157.7, "r²SCAN": 202.4, "PBEsol": 74.5, "LDA": 53.4, "HSE06": 160.3}, {"member": "n = 1 (Al36Sc12PN47)", "r²SCAN+rVV10": 210.9, "r²SCAN": 254.7, "PBEsol": 123.3, "LDA": 104.8, "HSE06": 214.5}, {"member": "n = 2 (Al36Sc12P2N46)", "r²SCAN+rVV10": 244.8, "r²SCAN": 287.8, "PBEsol": 153.9, "LDA": 137.4, "HSE06": 248.3}, {"member": "n = 4 (Al36Sc12P4N44)", "r²SCAN+rVV10": 293.7, "r²SCAN": 330.9, "PBEsol": 202.8, "LDA": 190.6, "HSE06": 296.0}], "agreement": {"margin": 2.0, "all methods": {"on_each_member's_sign": {"agree": 4, "disagree": 0}, "on_each_pair's_order": {"agree": 6, "disagree": 0}}, "r²SCAN against r²SCAN+rVV10": {"on_each_member's_sign": {"agree": 4, "disagree": 0}, "on_each_pair's_order": {"agree": 6, "disagree": 0}, "mean_difference": 42.2, "mean_absolute_difference_as_percent_of_the_mean_size": 18.6, "mean_absolute_difference_in_changes_between_members_as_percent_of_their_mean_size": 5.3}, "PBEsol against r²SCAN+rVV10": {"on_each_member's_sign": {"agree": 4, "disagree": 0}, "on_each_pair's_order": {"agree": 6, "disagree": 0}, "mean_difference": -88.1, "mean_absolute_difference_as_percent_of_the_mean_size": 38.9, "mean_absolute_difference_in_changes_between_members_as_percent_of_their_mean_size": 6.0}, "LDA against r²SCAN+rVV10": {"on_each_member's_sign": {"agree": 4, "disagree": 0}, "on_each_pair's_order": {"agree": 6, "disagree": 0}, "mean_difference": -105.0, "mean_absolute_difference_as_percent_of_the_mean_size": 46.4, "mean_absolute_difference_in_changes_between_members_as_percent_of_their_mean_size": 3.3}, "HSE06 against r²SCAN+rVV10": {"on_each_member's_sign": {"agree": 4, "disagree": 0}, "on_each_pair's_order": {"agree": 6, "disagree": 0}, "mean_difference": 3.0, "mean_absolute_difference_as_percent_of_the_mean_size": 1.3, "mean_absolute_difference_in_changes_between_members_as_percent_of_their_mean_size": 1.1}}}, {"quantity": "the wurtzite phase's gap, in eV", "methods_and_checks": ["DFT, from structures that the learned potential PET-MAD proposed. Each semilocal functional has its own relaxations, and any other method is a single point on those of r²SCAN+rVV10. The gap counts a defect's level. The nearest checks against measurements follow. The HSE06 gap, against AlScN, AlBN, AlYN and ZnMgO films: 12% off on 13 values (mark 10%); the changes are 39% off; 7 of 8 go the right way. This missed our marks."], "members": [{"member": "n = 0 (Al36Sc12N48)", "r²SCAN+rVV10": 3.93, "r²SCAN": 3.97, "PBEsol": 3.43, "LDA": 3.4, "HSE06": 4.81}, {"member": "n = 1 (Al36Sc12PN47)", "r²SCAN+rVV10": 3.25, "r²SCAN": 3.28, "PBEsol": 2.79, "LDA": 2.73, "HSE06": 4.04}, {"member": "n = 2 (Al36Sc12P2N46)", "r²SCAN+rVV10": 3.1, "r²SCAN": 3.13, "PBEsol": 2.67, "LDA": 2.62, "HSE06": 3.88}, {"member": "n = 4 (Al36Sc12P4N44)", "r²SCAN+rVV10": 2.19, "r²SCAN": 2.22, "PBEsol": 1.78, "LDA": 1.71, "HSE06": 2.82}], "agreement": {"margin": 0.03, "all methods": {"on_each_member's_sign": {"agree": 4, "disagree": 0}, "on_each_pair's_order": {"agree": 6, "disagree": 0}}, "r²SCAN against r²SCAN+rVV10": {"on_each_member's_sign": {"agree": 4, "disagree": 0}, "on_each_pair's_order": {"agree": 6, "disagree": 0}, "mean_difference": 0.0325, "mean_absolute_difference_as_percent_of_the_mean_size": 1.0, "mean_absolute_difference_in_changes_between_members_as_percent_of_their_mean_size": 0.6}, "PBEsol against r²SCAN+rVV10": {"on_each_member's_sign": {"agree": 4, "disagree": 0}, "on_each_pair's_order": {"agree": 6, "disagree": 0}, "mean_difference": -0.45, "mean_absolute_difference_as_percent_of_the_mean_size": 14.4, "mean_absolute_difference_in_changes_between_members_as_percent_of_their_mean_size": 5.6}, "LDA against r²SCAN+rVV10": {"on_each_member's_sign": {"agree": 4, "disagree": 0}, "on_each_pair's_order": {"agree": 6, "disagree": 0}, "mean_difference": -0.503, "mean_absolute_difference_as_percent_of_the_mean_size": 16.1, "mean_absolute_difference_in_changes_between_members_as_percent_of_their_mean_size": 3.5}, "HSE06 against r²SCAN+rVV10": {"on_each_member's_sign": {"agree": 4, "disagree": 0}, "on_each_pair's_order": {"agree": 6, "disagree": 0}, "mean_difference": 0.77, "mean_absolute_difference_as_percent_of_the_mean_size": 24.7, "mean_absolute_difference_in_changes_between_members_as_percent_of_their_mean_size": 14.2}}}, {"quantity": "the barrier to uniform reversal by the layered hexagonal structure, in meV per formula unit", "methods_and_checks": ["DFT, from structures that the learned potential PET-MAD proposed. Each semilocal functional has its own relaxations, and any other method is a single point on those of r²SCAN+rVV10. A barrier is its top over the starting state, so it leaves out the larger climb from any lower structure on the way. Barriers have no measured values. The nearest checks against measurements follow, for r²SCAN+rVV10. The steepest slope of a uniform reversal's energy against its polarisation, in stress-free cells, against alloy films' coercive fields: 4.0 times as large on 9 values (mark 50%). This missed our marks. In clamped AlScN it's 6 times. Films switch by nuclei and moving walls. That slope's relative changes, against those of coercive fields: the changes are 39% off; 12 of 14 go the right way. This met our marks."], "members": [{"member": "n = 0 (Al36Sc12N48)", "r²SCAN+rVV10": 117.4, "r²SCAN": 126.8, "PBEsol": 85.4, "LDA": 79.8, "HSE06": 115.3}, {"member": "n = 1 (Al36Sc12PN47)", "r²SCAN+rVV10": 153.5, "r²SCAN": 163.1, "PBEsol": 116.5, "LDA": 111.3, "HSE06": 152.3}, {"member": "n = 2 (Al36Sc12P2N46)", "r²SCAN+rVV10": 188.2, "r²SCAN": 197.3, "PBEsol": 148.3, "LDA": 144.1, "HSE06": 187.3}, {"member": "n = 4 (Al36Sc12P4N44)", "r²SCAN+rVV10": 217.1, "r²SCAN": 225.4, "PBEsol": 173.6, "LDA": 170.1, "HSE06": 216.3}], "agreement": {"margin": 2.0, "all methods": {"on_each_member's_sign": {"agree": 4, "disagree": 0}, "on_each_pair's_order": {"agree": 6, "disagree": 0}}, "r²SCAN against r²SCAN+rVV10": {"on_each_member's_sign": {"agree": 4, "disagree": 0}, "on_each_pair's_order": {"agree": 6, "disagree": 0}, "mean_difference": 9.1, "mean_absolute_difference_as_percent_of_the_mean_size": 5.4, "mean_absolute_difference_in_changes_between_members_as_percent_of_their_mean_size": 1.3}, "PBEsol against r²SCAN+rVV10": {"on_each_member's_sign": {"agree": 4, "disagree": 0}, "on_each_pair's_order": {"agree": 6, "disagree": 0}, "mean_difference": -38.1, "mean_absolute_difference_as_percent_of_the_mean_size": 22.5, "mean_absolute_difference_in_changes_between_members_as_percent_of_their_mean_size": 11.2}, "LDA against r²SCAN+rVV10": {"on_each_member's_sign": {"agree": 4, "disagree": 0}, "on_each_pair's_order": {"agree": 6, "disagree": 0}, "mean_difference": -42.7, "mean_absolute_difference_as_percent_of_the_mean_size": 25.3, "mean_absolute_difference_in_changes_between_members_as_percent_of_their_mean_size": 9.0}, "HSE06 against r²SCAN+rVV10": {"on_each_member's_sign": {"agree": 4, "disagree": 0}, "on_each_pair's_order": {"agree": 6, "disagree": 0}, "mean_difference": -1.25, "mean_absolute_difference_as_percent_of_the_mean_size": 0.7, "mean_absolute_difference_in_changes_between_members_as_percent_of_their_mean_size": 1.3}}}, {"quantity": "the barrier on the lowest free path found, in meV per formula unit", "methods_and_checks": ["DFT, from structures that the learned potential PET-MAD proposed. Each semilocal functional has its own relaxations, and any other method is a single point on those of r²SCAN+rVV10. A barrier is its top over the starting state, so it leaves out the larger climb from any lower structure on the way. On a free path the rows of atoms needn't reverse in step, so its barrier depends on the cell's size. The main method is r²SCAN+rVV10. The other methods have only the saddle that is highest in the main one. Barriers have no measured values. The nearest checks against measurements follow, for r²SCAN+rVV10. The steepest slope of a uniform reversal's energy against its polarisation, in stress-free cells, against alloy films' coercive fields: 4.0 times as large on 9 values (mark 50%). This missed our marks. In clamped AlScN it's 6 times. Films switch by nuclei and moving walls. That slope's relative changes, against those of coercive fields: the changes are 39% off; 12 of 14 go the right way. This met our marks."], "members": [{"member": "n = 0 (Al36Sc12N48)", "r²SCAN+rVV10": 75.2, "r²SCAN": 73.2, "PBEsol": 71.4, "LDA": 73.4, "HSE06": 72.3}, {"member": "n = 1 (Al36Sc12PN47)", "r²SCAN+rVV10": 67.7, "r²SCAN": 64.7, "PBEsol": 66.1, "LDA": 68.3, "HSE06": 64.5}, {"member": "n = 2 (Al36Sc12P2N46)", "r²SCAN+rVV10": 77.9, "r²SCAN": 74.9, "PBEsol": 74.9, "LDA": 78.0, "HSE06": 74.7}, {"member": "n = 4 (Al36Sc12P4N44)", "r²SCAN+rVV10": 71.7, "r²SCAN": 69.5, "PBEsol": 67.5, "LDA": 69.4, "HSE06": 69.3}], "agreement": {"margin": 2.0, "all methods": {"on_each_member's_sign": {"agree": 4, "disagree": 0}, "on_each_pair's_order": {"agree": 4, "disagree": 0, "too_close_to_tell": 2}}, "r²SCAN against r²SCAN+rVV10": {"on_each_member's_sign": {"agree": 4, "disagree": 0}, "on_each_pair's_order": {"agree": 5, "disagree": 0, "too_close_to_tell": 1}, "mean_difference": -2.55, "mean_absolute_difference_as_percent_of_the_mean_size": 3.5, "mean_absolute_difference_in_changes_between_members_as_percent_of_their_mean_size": 11.1}, "PBEsol against r²SCAN+rVV10": {"on_each_member's_sign": {"agree": 4, "disagree": 0}, "on_each_pair's_order": {"agree": 5, "disagree": 0, "too_close_to_tell": 1}, "mean_difference": -3.15, "mean_absolute_difference_as_percent_of_the_mean_size": 4.3, "mean_absolute_difference_in_changes_between_members_as_percent_of_their_mean_size": 25.2}, "LDA against r²SCAN+rVV10": {"on_each_member's_sign": {"agree": 4, "disagree": 0}, "on_each_pair's_order": {"agree": 5, "disagree": 0, "too_close_to_tell": 1}, "mean_difference": -0.85, "mean_absolute_difference_as_percent_of_the_mean_size": 1.6, "mean_absolute_difference_in_changes_between_members_as_percent_of_their_mean_size": 31.1}, "HSE06 against r²SCAN+rVV10": {"on_each_member's_sign": {"agree": 4, "disagree": 0}, "on_each_pair's_order": {"agree": 6, "disagree": 0}, "mean_difference": -2.93, "mean_absolute_difference_as_percent_of_the_mean_size": 4.0, "mean_absolute_difference_in_changes_between_members_as_percent_of_their_mean_size": 7.9}}}, {"quantity": "the polarisation that reverses by the layered hexagonal structure, in μC/cm²", "methods_and_checks": ["DFT, from structures that the learned potential PET-MAD proposed. Each semilocal functional has its own relaxations, and any other method is a single point on those of r²SCAN+rVV10. The nearest checks against measurements follow, for r²SCAN+rVV10. The polarisation, against the remanent one of AlScN, AlBN, AlYN, AlGdN, GaScN and ZnMgO films: 7% off on 15 values (mark 10%); the changes are 37% off; 6 of 6 go the right way. This met our marks."], "members": [{"member": "n = 0 (Al36Sc12N48)", "r²SCAN+rVV10": 116.9, "r²SCAN": 117.3, "PBEsol": 115.6, "LDA": 116.6}, {"member": "n = 1 (Al36Sc12PN47)", "r²SCAN+rVV10": 113.3, "r²SCAN": 113.6, "PBEsol": 112.0, "LDA": 113.0}, {"member": "n = 2 (Al36Sc12P2N46)", "r²SCAN+rVV10": 112.0, "r²SCAN": 112.2, "PBEsol": 110.8, "LDA": 112.0}, {"member": "n = 4 (Al36Sc12P4N44)", "r²SCAN+rVV10": 105.2, "r²SCAN": 105.4, "PBEsol": 103.6, "LDA": 104.7}], "agreement": {"margin": 0.3, "all methods": {"on_each_member's_sign": {"agree": 4, "disagree": 0}, "on_each_pair's_order": {"agree": 6, "disagree": 0}}, "r²SCAN against r²SCAN+rVV10": {"on_each_member's_sign": {"agree": 4, "disagree": 0}, "on_each_pair's_order": {"agree": 6, "disagree": 0}, "mean_difference": 0.275, "mean_absolute_difference_as_percent_of_the_mean_size": 0.2, "mean_absolute_difference_in_changes_between_members_as_percent_of_their_mean_size": 1.9}, "PBEsol against r²SCAN+rVV10": {"on_each_member's_sign": {"agree": 4, "disagree": 0}, "on_each_pair's_order": {"agree": 6, "disagree": 0}, "mean_difference": -1.35, "mean_absolute_difference_as_percent_of_the_mean_size": 1.2, "mean_absolute_difference_in_changes_between_members_as_percent_of_their_mean_size": 3.3}, "LDA against r²SCAN+rVV10": {"on_each_member's_sign": {"agree": 4, "disagree": 0}, "on_each_pair's_order": {"agree": 6, "disagree": 0}, "mean_difference": -0.275, "mean_absolute_difference_as_percent_of_the_mean_size": 0.2, "mean_absolute_difference_in_changes_between_members_as_percent_of_their_mean_size": 4.1}}}]}